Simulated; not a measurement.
{"material": "amorphous Sc₀.₇Ga₀.₃O₁.₅ on GaN", "family": "amorphous insulators on GaN and silicon carbide", "design": {"channel": "GaN", "host": "Sc", "guest": "Ga", "share": 0.3, "nitrogen": 0}, "what": "one periodic stack of amorphous Sc₀.₇Ga₀.₃O₁.₅ and GaN(0001), with two interfaces", "formula": "Ga134Sc32H18N120O78", "method": "Quenched from the melt with the learned potential PET-MAD, and partly relaxed in r²SCAN with the channel's inner planes held. The barriers use this stack's line-up, HSE06 edges for the channel, and dielectric-dependent PBE0 edges for the vibrating glass. The channel is two mirrored halves, whose backs are capped with hydrogen and face each other across a gap.", "check_against_measurements": {"summary": "Barriers for holes were compared with 18 photoemission values from three groups, mostly of simple oxides on GaN. A change of insulator within one group's values was 0.63 eV off, against 1.03 eV for predicting no change, but among the metal oxides alone it was hardly better than predicting no change. Barriers for electrons failed the same check (1.6 eV off, no better than no change), and oxynitrides, the interface's own dipole and the other properties are unchecked.", "properties": {"barrier for holes": {"bar": "missed, with an error in a change of 0.63 eV, where 0.5 was allowed and predicting no change gives 1.03", "least_change_taken_as_resolved": "0.65 eV"}}, "failed": {"barrier for electrons": "an error in a change of 1.63 eV, against a bar of 0.50 and 1.60 for predicting no change"}}, "known_limit": "Against 12 measured cases on GaN and SiC, ten of this method's conduction edges were within about 0.8 eV, as often high as low. MgO's was about 3 eV too low, and that of an oxide of Al and Ti 1.5 eV too high. So a change in the barrier for electrons between insulators was no better than predicting none.", "caveats": ["By our own rule, a cell is partly crystallised if its cations' strongest Bragg peak is over half a perfect crystal's. Glassy ones have 0.15 to 0.4 of it, and some lie between.", "The hybrid's gaps of these glasses can miss those of real films by about 2 eV either way. Silica's is 9.9 eV against a measured 8.9 (Afanas'ev and Stesmans, 2000), and MgO's barriers on GaN are 2.3 eV for holes and 0.1 for electrons, against a measured 1.2 and 2.8 (Supardan and colleagues, 2019)."], "quench_ps": 13.8, "partly_crystallised": false, "strongest_bragg_peak_of_the_cations": 0.345, "barriers_ev": {"electrons": 1.316, "holes": 1.242}, "r2scan_gap_at_one_k_point_ev": 2.407, "largest_force_left_ev_angstrom": 0.377, "structure_from_learned_potential": {"lattice_angstrom": [[9.567, 5.524, 0.0], [-9.567, 5.524, 0.0], [0.0, 0.0, 45.788]], "sites_fractional": [["Ga", 0.0062, 0.5003, 0.6123], ["Ga", 0.1737, 0.8341, 0.6114], ["Ga", 0.0059, 0.0034, 0.6118], ["Ga", 0.1686, 0.3322, 0.6156], ["Ga", 0.3364, 0.6674, 0.6122], ["Ga", 0.336, 0.1672, 0.6136], ["Ga", 0.5031, 0.5014, 0.6126], ["Ga", 0.6713, 0.8363, 0.613], ["Ga", 0.5075, 0.005, 0.6127], ["Ga", 0.6717, 0.3328, 0.6117], ["Ga", 0.836, 0.6674, 0.6114], ["Ga", 0.836, 0.1667, 0.6147], ["N", 0.1712, 0.6675, 0.5978], ["N", 0.3394, 0.0035, 0.5987], ["N", 0.1715, 0.1695, 0.599], ["N", 0.334, 0.4988, 0.5996], ["N", 0.504, 0.8354, 0.599], ["N", 0.5036, 0.334, 0.5991], ["N", 0.6687, 0.6681, 0.5984], ["N", 0.8384, 0.0028, 0.599], ["N", 0.6729, 0.1675, 0.5985], ["N", 0.8369, 0.5007, 0.5982], ["N", 0.0055, 0.8356, 0.5989], ["N", 0.0029, 0.3298, 0.5997], ["Ga", 0.1671, 0.6665, 0.5557], ["Ga", 0.3345, 0.001, 0.5561], ["Ga", 0.1676, 0.1678, 0.5564], ["Ga", 0.3328, 0.4993, 0.5566], ["Ga", 0.5005, 0.8336, 0.5563], ["Ga", 0.5003, 0.3333, 0.5563], ["Ga", 0.6666, 0.6669, 0.556], ["Ga", 0.8339, 0.0008, 0.5564], ["Ga", 0.6678, 0.1666, 0.556], ["Ga", 0.8339, 0.4999, 0.5559], ["Ga", 0.0008, 0.8338, 0.556], ["Ga", 0.0004, 0.3321, 0.5568], ["N", 0.0, 0.5, 0.5421], ["N", 0.1667, 0.8333, 0.5421], ["N", 0.0, 0.0, 0.5421], ["N", 0.1667, 0.3333, 0.5421], ["N", 0.3333, 0.6667, 0.5421], ["N", 0.3333, 0.1667, 0.5421], ["N", 0.5, 0.5, 0.5421], ["N", 0.6667, 0.8333, 0.5421], ["N", 0.5, 0.0, 0.5421], ["N", 0.6667, 0.3333, 0.5421], ["N", 0.8333, 0.6667, 0.5421], ["N", 0.8333, 0.1667, 0.5421], ["Ga", 0.0, 0.5, 0.4993], ["Ga", 0.1667, 0.8333, 0.4993], ["Ga", 0.0, 0.0, 0.4993], ["Ga", 0.1667, 0.3333, 0.4993], ["Ga", 0.3333, 0.6667, 0.4993], ["Ga", 0.3333, 0.1667, 0.4993], ["Ga", 0.5, 0.5, 0.4993], ["Ga", 0.6667, 0.8333, 0.4993], ["Ga", 0.5, 0.0, 0.4993], ["Ga", 0.6667, 0.3333, 0.4993], ["Ga", 0.8333, 0.6667, 0.4993], ["Ga", 0.8333, 0.1667, 0.4993], ["N", 0.1667, 0.6667, 0.4853], ["N", 0.3333, 1.0, 0.4853], ["N", 0.1667, 0.1667, 0.4853], ["N", 0.3333, 0.5, 0.4853], ["N", 0.5, 0.8333, 0.4853], ["N", 0.5, 0.3333, 0.4853], ["N", 0.6667, 0.6667, 0.4853], ["N", 0.8333, 1.0, 0.4853], ["N", 0.6667, 0.1667, 0.4853], ["N", 0.8333, 0.5, 0.4853], ["N", 0.0, 0.8333, 0.4853], ["N", 1.0, 0.3333, 0.4853], ["Ga", 0.1667, 0.6667, 0.4426], ["Ga", 0.3333, 1.0, 0.4426], ["Ga", 0.1667, 0.1667, 0.4426], ["Ga", 0.3333, 0.5, 0.4426], ["Ga", 0.5, 0.8333, 0.4426], ["Ga", 0.5, 0.3333, 0.4426], ["Ga", 0.6667, 0.6667, 0.4426], ["Ga", 0.8333, 1.0, 0.4426], ["Ga", 0.6667, 0.1667, 0.4426], ["Ga", 0.8333, 0.5, 0.4426], ["Ga", 0.0, 0.8333, 0.4426], ["Ga", 1.0, 0.3333, 0.4426], ["N", 0.0, 0.5, 0.4286], ["N", 0.1667, 0.8333, 0.4286], ["N", 0.0, 0.0, 0.4286], ["N", 0.1667, 0.3333, 0.4286], ["N", 0.3333, 0.6667, 0.4286], ["N", 0.3333, 0.1667, 0.4286], ["N", 0.5, 0.5, 0.4286], ["N", 0.6667, 0.8333, 0.4286], ["N", 0.5, 0.0, 0.4286], ["N", 0.6667, 0.3333, 0.4286], ["N", 0.8333, 0.6667, 0.4286], ["N", 0.8333, 0.1667, 0.4286], ["Ga", 0.0, 0.5, 0.3859], ["Ga", 0.1667, 0.8333, 0.3859], ["Ga", 0.0, 0.0, 0.3859], ["Ga", 0.1667, 0.3333, 0.3859], ["Ga", 0.3333, 0.6667, 0.3859], ["Ga", 0.3333, 0.1667, 0.3859], ["Ga", 0.5, 0.5, 0.3859], ["Ga", 0.6667, 0.8333, 0.3859], ["Ga", 0.5, 0.0, 0.3859], ["Ga", 0.6667, 0.3333, 0.3859], ["Ga", 0.8333, 0.6667, 0.3859], ["Ga", 0.8333, 0.1667, 0.3859], ["N", 0.1667, 0.6667, 0.3719], ["N", 0.3333, 1.0, 0.3719], ["N", 0.1667, 0.1667, 0.3719], ["N", 0.3333, 0.5, 0.3719], ["N", 0.5, 0.8333, 0.3719], ["N", 0.5, 0.3333, 0.3719], ["N", 0.6667, 0.6667, 0.3719], ["N", 0.8333, 1.0, 0.3719], ["N", 0.6667, 0.1667, 0.3719], ["N", 0.8333, 0.5, 0.3719], ["N", 0.0, 0.8333, 0.3719], ["N", 1.0, 0.3333, 0.3719], ["H", 0.3333, 1.0, 0.3496], ["H", 0.1667, 0.1667, 0.3496], ["H", 0.3333, 0.5, 0.3496], ["H", 0.5, 0.8333, 0.3496], ["H", 0.6667, 0.6667, 0.3496], ["H", 0.6667, 0.1667, 0.3496], ["H", 0.8333, 0.5, 0.3496], ["H", 0.0, 0.8333, 0.3496], ["H", 1.0, 0.3333, 0.3496], ["Ga", 0.003, 0.4981, 0.0008], ["Ga", 0.1647, 0.8311, 0.0003], ["Ga", 0.9973, 0.9982, 0.9998], ["Ga", 0.1664, 0.3313, 0.9992], ["Ga", 0.3342, 0.6643, 0.9992], ["Ga", 0.3335, 0.1687, 0.9999], ["Ga", 0.5001, 0.4978, 0.9998], ["Ga", 0.6667, 0.8314, 0.9996], ["Ga", 0.4997, 0.9994, 0.0009], ["Ga", 0.6635, 0.3286, 0.0012], ["Ga", 0.8339, 0.6687, 0.0011], ["Ga", 0.8342, 0.1632, 0.9985], ["N", 0.1689, 0.6661, 0.0138], ["N", 0.3323, 0.9994, 0.0138], ["N", 0.1652, 0.1652, 0.0135], ["N", 0.3327, 0.4986, 0.0138], ["N", 0.4986, 0.8311, 0.0136], ["N", 0.5002, 0.3324, 0.0148], ["N", 0.6653, 0.6653, 0.0139], ["N", 0.8311, 0.9984, 0.0141], ["N", 0.6685, 0.1643, 0.0137], ["N", 0.8335, 0.4979, 0.0136], ["N", 0.0012, 0.8338, 0.0147], ["N", 0.9988, 0.3294, 0.0137], ["Ga", 0.1675, 0.6669, 0.0566], ["Ga", 0.3331, 0.0001, 0.0565], ["Ga", 0.1664, 0.1665, 0.0563], ["Ga", 0.3332, 0.4998, 0.0564], ["Ga", 0.4998, 0.8327, 0.0565], ["Ga", 0.4999, 0.3334, 0.057], ["Ga", 0.6663, 0.6666, 0.0566], ["Ga", 0.8331, 1.0, 0.0565], ["Ga", 0.6676, 0.1664, 0.0566], ["Ga", 0.8335, 0.4998, 0.0566], ["Ga", 0.0005, 0.8338, 0.0569], ["Ga", 0.9998, 0.3323, 0.0564], ["N", 0.0, 0.5, 0.0707], ["N", 0.1667, 0.8333, 0.0707], ["N", 0.0, 0.0, 0.0707], ["N", 0.1667, 0.3333, 0.0707], ["N", 0.3333, 0.6667, 0.0707], ["N", 0.3333, 0.1667, 0.0707], ["N", 0.5, 0.5, 0.0707], ["N", 0.6667, 0.8333, 0.0707], ["N", 0.5, 0.0, 0.0707], ["N", 0.6667, 0.3333, 0.0707], ["N", 0.8333, 0.6667, 0.0707], ["N", 0.8333, 0.1667, 0.0707], ["Ga", 0.0, 0.5, 0.1134], ["Ga", 0.1667, 0.8333, 0.1134], ["Ga", 0.0, 0.0, 0.1134], ["Ga", 0.1667, 0.3333, 0.1134], ["Ga", 0.3333, 0.6667, 0.1134], ["Ga", 0.3333, 0.1667, 0.1134], ["Ga", 0.5, 0.5, 0.1134], ["Ga", 0.6667, 0.8333, 0.1134], ["Ga", 0.5, 0.0, 0.1134], ["Ga", 0.6667, 0.3333, 0.1134], ["Ga", 0.8333, 0.6667, 0.1134], ["Ga", 0.8333, 0.1667, 0.1134], ["N", 0.1667, 0.6667, 0.1274], ["N", 0.3333, 1.0, 0.1274], ["N", 0.1667, 0.1667, 0.1274], ["N", 0.3333, 0.5, 0.1274], ["N", 0.5, 0.8333, 0.1274], ["N", 0.5, 0.3333, 0.1274], ["N", 0.6667, 0.6667, 0.1274], ["N", 0.8333, 1.0, 0.1274], ["N", 0.6667, 0.1667, 0.1274], ["N", 0.8333, 0.5, 0.1274], ["N", 0.0, 0.8333, 0.1274], ["N", 1.0, 0.3333, 0.1274], ["Ga", 0.1667, 0.6667, 0.1702], ["Ga", 0.3333, 1.0, 0.1702], ["Ga", 0.1667, 0.1667, 0.1702], ["Ga", 0.3333, 0.5, 0.1702], ["Ga", 0.5, 0.8333, 0.1702], ["Ga", 0.5, 0.3333, 0.1702], ["Ga", 0.6667, 0.6667, 0.1702], ["Ga", 0.8333, 1.0, 0.1702], ["Ga", 0.6667, 0.1667, 0.1702], ["Ga", 0.8333, 0.5, 0.1702], ["Ga", 0.0, 0.8333, 0.1702], ["Ga", 1.0, 0.3333, 0.1702], ["N", 0.0, 0.5, 0.1841], ["N", 0.1667, 0.8333, 0.1841], ["N", 0.0, 0.0, 0.1841], ["N", 0.1667, 0.3333, 0.1841], ["N", 0.3333, 0.6667, 0.1841], ["N", 0.3333, 0.1667, 0.1841], ["N", 0.5, 0.5, 0.1841], ["N", 0.6667, 0.8333, 0.1841], ["N", 0.5, 0.0, 0.1841], ["N", 0.6667, 0.3333, 0.1841], ["N", 0.8333, 0.6667, 0.1841], ["N", 0.8333, 0.1667, 0.1841], ["Ga", 0.0, 0.5, 0.2269], ["Ga", 0.1667, 0.8333, 0.2269], ["Ga", 0.0, 0.0, 0.2269], ["Ga", 0.1667, 0.3333, 0.2269], ["Ga", 0.3333, 0.6667, 0.2269], ["Ga", 0.3333, 0.1667, 0.2269], ["Ga", 0.5, 0.5, 0.2269], ["Ga", 0.6667, 0.8333, 0.2269], ["Ga", 0.5, 0.0, 0.2269], ["Ga", 0.6667, 0.3333, 0.2269], ["Ga", 0.8333, 0.6667, 0.2269], ["Ga", 0.8333, 0.1667, 0.2269], ["N", 0.1667, 0.6667, 0.2409], ["N", 0.3333, 1.0, 0.2409], ["N", 0.1667, 0.1667, 0.2409], ["N", 0.3333, 0.5, 0.2409], ["N", 0.5, 0.8333, 0.2409], ["N", 0.5, 0.3333, 0.2409], ["N", 0.6667, 0.6667, 0.2409], ["N", 0.8333, 1.0, 0.2409], ["N", 0.6667, 0.1667, 0.2409], ["N", 0.8333, 0.5, 0.2409], ["N", 0.0, 0.8333, 0.2409], ["N", 1.0, 0.3333, 0.2409], ["H", 0.3333, 1.0, 0.2631], ["H", 0.1667, 0.1667, 0.2631], ["H", 0.3333, 0.5, 0.2631], ["H", 0.5, 0.8333, 0.2631], ["H", 0.6667, 0.6667, 0.2631], ["H", 0.6667, 0.1667, 0.2631], ["H", 0.8333, 0.5, 0.2631], ["H", 0.0, 0.8333, 0.2631], ["H", 1.0, 0.3333, 0.2631], ["Sc", 0.1418, 0.449, 0.8667], ["O", 0.6546, 0.0269, 0.7116], ["O", 0.6128, 0.7135, 0.8666], ["O", 0.8875, 0.9107, 0.9084], ["O", 0.6942, 0.2555, 0.7598], ["Sc", 0.4364, 0.0121, 0.807], ["O", 0.2437, 0.9419, 0.7959], ["Sc", 0.5814, 0.5212, 0.8761], ["O", 0.9383, 0.9791, 0.845], ["O", 0.6769, 0.5006, 0.6972], ["Sc", 0.8676, 0.9399, 0.7381], ["Ga", 0.9935, 0.6948, 0.7358], ["O", 0.5482, 0.9906, 0.773], ["O", 0.039, 0.2209, 0.8992], ["Sc", 0.7855, 0.7704, 0.8407], ["O", 0.6578, 0.8397, 0.9593], ["Ga", 0.3515, 0.8425, 0.6662], ["O", 0.3405, 0.6778, 0.653], ["O", 0.4421, 0.2061, 0.8034], ["O", 0.8364, 0.3408, 0.7015], ["O", 0.9769, 0.4848, 0.8611], ["O", 0.1735, 0.5043, 0.9112], ["O", 0.3597, 0.3446, 0.7005], ["O", 0.6878, 0.4698, 0.9081], ["O", 0.8378, 0.8508, 0.6972], ["O", 0.3747, 0.5926, 0.77], ["O", 0.2296, 0.0808, 0.8571], ["Sc", 0.4813, 0.7848, 0.8528], ["Sc", 0.3252, 0.0121, 0.9381], ["Sc", 0.5025, 0.336, 0.933], ["Sc", 0.7978, 0.6431, 0.7794], ["O", 0.8402, 0.3478, 0.9138], ["O", 0.9831, 0.648, 0.9141], ["Ga", 0.8593, 0.5095, 0.8866], ["Sc", 0.9774, 0.6165, 0.8302], ["O", 0.9192, 0.7999, 0.7504], ["Ga", 0.5496, 0.7199, 0.7837], ["O", 0.8454, 0.6703, 0.9612], ["O", 0.3782, 0.8481, 0.7064], ["Sc", 0.5094, 0.3306, 0.6756], ["O", 0.561, 0.2084, 0.7044], ["Ga", 0.266, 0.9094, 0.7252], ["O", 0.2788, 0.2657, 0.7592], ["Sc", 0.0498, 0.0582, 0.8854], ["O", 0.8033, 0.6112, 0.8599], ["Ga", 0.8132, 0.9777, 0.9379], ["O", 0.164, 0.9716, 0.704], ["O", 0.1197, 0.8026, 0.85], ["Sc", 0.6758, 0.6719, 0.6772], ["Sc", 0.1763, 0.5653, 0.7631], ["O", 0.6619, 0.3242, 0.9602], ["Sc", 0.2754, 0.9311, 0.875], ["O", 0.38, 0.062, 0.7472], ["Sc", 0.328, 0.4818, 0.9363], ["Sc", 0.833, 0.4994, 0.944], ["O", 0.4978, 0.0027, 0.9598], ["Sc", 0.3862, 0.4385, 0.7414], ["O", 0.3357, 0.1805, 0.6539], ["O", 0.3305, 0.8376, 0.9111], ["O", 0.4821, 0.4787, 0.9601], ["O", 0.1649, 0.3427, 0.9589], ["Ga", 0.5786, 0.3988, 0.803], ["Sc", 0.2966, 0.2503, 0.8335], ["O", 0.1814, 0.3304, 0.6564], ["O", 0.0167, 0.0123, 0.6534], ["Sc", 0.3285, 0.5112, 0.6784], ["Ga", 0.289, 0.1203, 0.7749], ["O", 0.2147, 0.4748, 0.7163], ["Ga", 0.1073, 0.9289, 0.8227], ["O", 0.4885, 0.1566, 0.9132], ["O", 0.431, 0.945, 0.8476], ["O", 0.5831, 0.4602, 0.7626], ["O", 0.6595, 0.664, 0.8036], ["O", 0.5913, 0.8561, 0.8134], ["Sc", 0.6668, 0.1703, 0.929], ["O", 0.9667, 0.977, 0.9605], ["O", 0.3475, 0.1765, 0.96], ["Sc", 0.9862, 0.8332, 0.9344], ["O", 0.8667, 0.5316, 0.7531], ["Sc", 0.8687, 0.3671, 0.7847], ["O", 0.8118, 0.1372, 0.6561], ["O", 0.3403, 0.6654, 0.9572], ["O", 0.936, 0.7679, 0.8106], ["O", 0.5077, 0.507, 0.6533], ["Sc", 0.0047, 0.3204, 0.9311], ["Ga", 0.5423, 0.8305, 0.7171], ["Sc", 0.1649, 0.6654, 0.9324], ["O", 0.5086, 0.6636, 0.7013], ["O", 0.8431, 0.6704, 0.6518], ["O", 0.0054, 0.4944, 0.6512], ["O", 0.0117, 0.3704, 0.7554], ["Ga", 0.8542, 0.0019, 0.6723], ["O", 0.1631, 0.971, 0.9095], ["Ga", 0.7121, 0.0203, 0.7901], ["O", 0.5101, 0.0062, 0.6536], ["Sc", 0.0239, 0.8358, 0.6743], ["O", 0.1709, 0.7415, 0.7467], ["O", 0.6456, 0.8223, 0.7497], ["Sc", 0.1869, 0.1721, 0.6817], ["Sc", 0.6937, 0.3933, 0.7316], ["O", 0.9911, 0.6705, 0.6973], ["O", 0.8721, 0.0192, 0.7785], ["O", 0.4159, 0.4197, 0.9042], ["Sc", 0.5021, 0.8526, 0.9367], ["O", 0.6738, 0.319, 0.6524], ["O", 0.8392, 0.1566, 0.9568], ["Sc", 0.861, 0.4976, 0.6728], ["O", 0.143, 0.2962, 0.8397], ["O", 0.981, 0.127, 0.7057], ["Ga", 0.5675, 0.1004, 0.7389], ["O", 0.7713, 0.4694, 0.8068], ["Sc", 0.0053, 0.3236, 0.7136], ["Ga", 0.673, 0.1624, 0.678], ["O", 0.1627, 0.8295, 0.9593], ["O", 0.8273, 0.1902, 0.8095], ["O", 0.3082, 0.6166, 0.8533], ["O", 0.192, 0.8417, 0.652], ["O", 0.0562, 0.5468, 0.7984], ["O", 0.6676, 0.9955, 0.9145], ["O", 0.6988, 0.8439, 0.6527], ["Sc", 0.9854, 0.1365, 0.8155], ["O", 0.1462, 0.1017, 0.8034], ["O", 0.0093, 0.5005, 0.9601], ["O", 0.4967, 0.4134, 0.8382]]}, "structure_after_r2scan": {"lattice_angstrom": [[9.567, 5.524, 0.0], [-9.567, 5.524, 0.0], [0.0, 0.0, 45.788]], "sites_fractional": [["Ga", 0.0039, 0.4999, 0.6123], ["Ga", 0.1705, 0.8339, 0.6114], ["Ga", 0.0033, 0.0036, 0.6118], ["Ga", 0.1672, 0.3326, 0.6162], ["Ga", 0.3339, 0.6671, 0.6123], ["Ga", 0.3336, 0.1672, 0.6142], ["Ga", 0.4998, 0.5004, 0.6132], ["Ga", 0.669, 0.8361, 0.6128], ["Ga", 0.5044, 0.004, 0.6122], ["Ga", 0.668, 0.3323, 0.6118], ["Ga", 0.8327, 0.6669, 0.6111], ["Ga", 0.8338, 0.1669, 0.6144], ["N", 0.1689, 0.6676, 0.5979], ["N", 0.3366, 0.0035, 0.5988], ["N", 0.1697, 0.1698, 0.5993], ["N", 0.332, 0.4988, 0.5998], ["N", 0.5016, 0.835, 0.5989], ["N", 0.5007, 0.3337, 0.5993], ["N", 0.6654, 0.6671, 0.5986], ["N", 0.8362, 0.003, 0.5989], ["N", 0.6705, 0.1676, 0.5986], ["N", 0.8342, 0.5, 0.5983], ["N", 0.0028, 0.8354, 0.5989], ["N", 0.0017, 0.3297, 0.5998], ["Ga", 0.1669, 0.6666, 0.5557], ["Ga", 0.3341, 0.0012, 0.5562], ["Ga", 0.1676, 0.1681, 0.5566], ["Ga", 0.3325, 0.4992, 0.5568], ["Ga", 0.5002, 0.8335, 0.5562], ["Ga", 0.4998, 0.3333, 0.5565], ["Ga", 0.666, 0.6666, 0.5561], ["Ga", 0.8337, 0.0009, 0.5563], ["Ga", 0.6677, 0.1667, 0.556], ["Ga", 0.8335, 0.4998, 0.556], ["Ga", 0.0005, 0.8338, 0.556], ["Ga", 0.0005, 0.3321, 0.5569], ["N", 0.0, 0.5, 0.5421], ["N", 0.1667, 0.8333, 0.5421], ["N", 0.0, 0.0, 0.5421], ["N", 0.1667, 0.3333, 0.5421], ["N", 0.3333, 0.6667, 0.5421], ["N", 0.3333, 0.1667, 0.5421], ["N", 0.5, 0.5, 0.5421], ["N", 0.6667, 0.8333, 0.5421], ["N", 0.5, 0.0, 0.5421], ["N", 0.6667, 0.3333, 0.5421], ["N", 0.8333, 0.6667, 0.5421], ["N", 0.8333, 0.1667, 0.5421], ["Ga", 0.0, 0.5, 0.4993], ["Ga", 0.1667, 0.8333, 0.4993], ["Ga", 0.0, 0.0, 0.4993], ["Ga", 0.1667, 0.3333, 0.4993], ["Ga", 0.3333, 0.6667, 0.4993], ["Ga", 0.3333, 0.1667, 0.4993], ["Ga", 0.5, 0.5, 0.4993], ["Ga", 0.6667, 0.8333, 0.4993], ["Ga", 0.5, 0.0, 0.4993], ["Ga", 0.6667, 0.3333, 0.4993], ["Ga", 0.8333, 0.6667, 0.4993], ["Ga", 0.8333, 0.1667, 0.4993], ["N", 0.1667, 0.6667, 0.4853], ["N", 0.3333, 1.0, 0.4853], ["N", 0.1667, 0.1667, 0.4853], ["N", 0.3333, 0.5, 0.4853], ["N", 0.5, 0.8333, 0.4853], ["N", 0.5, 0.3333, 0.4853], ["N", 0.6667, 0.6667, 0.4853], ["N", 0.8333, 1.0, 0.4853], ["N", 0.6667, 0.1667, 0.4853], ["N", 0.8333, 0.5, 0.4853], ["N", 0.0, 0.8333, 0.4853], ["N", 1.0, 0.3333, 0.4853], ["Ga", 0.1667, 0.6667, 0.4426], ["Ga", 0.3333, 1.0, 0.4426], ["Ga", 0.1667, 0.1667, 0.4426], ["Ga", 0.3333, 0.5, 0.4426], ["Ga", 0.5, 0.8333, 0.4426], ["Ga", 0.5, 0.3333, 0.4426], ["Ga", 0.6667, 0.6667, 0.4426], ["Ga", 0.8333, 1.0, 0.4426], ["Ga", 0.6667, 0.1667, 0.4426], ["Ga", 0.8333, 0.5, 0.4426], ["Ga", 0.0, 0.8333, 0.4426], ["Ga", 1.0, 0.3333, 0.4426], ["N", 0.0, 0.5, 0.4286], ["N", 0.1667, 0.8333, 0.4286], ["N", 0.0, 0.0, 0.4286], ["N", 0.1667, 0.3333, 0.4286], ["N", 0.3333, 0.6667, 0.4286], ["N", 0.3333, 0.1667, 0.4286], ["N", 0.5, 0.5, 0.4286], ["N", 0.6667, 0.8333, 0.4286], ["N", 0.5, 0.0, 0.4286], ["N", 0.6667, 0.3333, 0.4286], ["N", 0.8333, 0.6667, 0.4286], ["N", 0.8333, 0.1667, 0.4286], ["Ga", 0.0, 0.5, 0.3859], ["Ga", 0.1667, 0.8333, 0.3859], ["Ga", 0.0, 0.0, 0.3859], ["Ga", 0.1667, 0.3333, 0.3859], ["Ga", 0.3333, 0.6667, 0.3859], ["Ga", 0.3333, 0.1667, 0.3859], ["Ga", 0.5, 0.5, 0.3859], ["Ga", 0.6667, 0.8333, 0.3859], ["Ga", 0.5, 0.0, 0.3859], ["Ga", 0.6667, 0.3333, 0.3859], ["Ga", 0.8333, 0.6667, 0.3859], ["Ga", 0.8333, 0.1667, 0.3859], ["N", 0.1667, 0.6667, 0.3719], ["N", 0.3333, 1.0, 0.3719], ["N", 0.1667, 0.1667, 0.3719], ["N", 0.3333, 0.5, 0.3719], ["N", 0.5, 0.8333, 0.3719], ["N", 0.5, 0.3333, 0.3719], ["N", 0.6667, 0.6667, 0.3719], ["N", 0.8333, 1.0, 0.3719], ["N", 0.6667, 0.1667, 0.3719], ["N", 0.8333, 0.5, 0.3719], ["N", 0.0, 0.8333, 0.3719], ["N", 1.0, 0.3333, 0.3719], ["H", 0.3333, 1.0, 0.3496], ["H", 0.1667, 0.1667, 0.3496], ["H", 0.3333, 0.5, 0.3496], ["H", 0.5, 0.8333, 0.3496], ["H", 0.6667, 0.6667, 0.3496], ["H", 0.6667, 0.1667, 0.3496], ["H", 0.8333, 0.5, 0.3496], ["H", 0.0, 0.8333, 0.3496], ["H", 1.0, 0.3333, 0.3496], ["Ga", 0.0015, 0.4983, 0.0006], ["Ga", 0.1633, 0.8319, 0.0001], ["Ga", 0.9958, 0.9981, 0.9998], ["Ga", 0.1652, 0.3316, 0.9992], ["Ga", 0.3333, 0.6648, 0.9991], ["Ga", 0.3323, 0.1689, 0.9999], ["Ga", 0.4985, 0.4978, 0.9998], ["Ga", 0.6652, 0.8317, 0.9997], ["Ga", 0.4985, 0.9999, 0.0008], ["Ga", 0.6624, 0.3292, 0.0011], ["Ga", 0.833, 0.6695, 0.0008], ["Ga", 0.8335, 0.1635, 0.9986], ["N", 0.1678, 0.6667, 0.0135], ["N", 0.3313, 0.9998, 0.0137], ["N", 0.164, 0.1655, 0.0134], ["N", 0.3314, 0.499, 0.0137], ["N", 0.4976, 0.8318, 0.0136], ["N", 0.4991, 0.3327, 0.0147], ["N", 0.6642, 0.6655, 0.0138], ["N", 0.83, 0.9987, 0.0142], ["N", 0.6678, 0.1647, 0.0136], ["N", 0.8325, 0.4987, 0.0135], ["N", 1.0, 0.8341, 0.0147], ["N", 0.9979, 0.33, 0.0136], ["Ga", 0.1674, 0.667, 0.0564], ["Ga", 0.3329, 0.0001, 0.0565], ["Ga", 0.1662, 0.1666, 0.0562], ["Ga", 0.3329, 0.4999, 0.0563], ["Ga", 0.4996, 0.8328, 0.0564], ["Ga", 0.4997, 0.3334, 0.0569], ["Ga", 0.6661, 0.6666, 0.0565], ["Ga", 0.8329, 0.0001, 0.0565], ["Ga", 0.6675, 0.1664, 0.0565], ["Ga", 0.8333, 0.5, 0.0565], ["Ga", 0.0002, 0.8338, 0.0568], ["Ga", 0.9996, 0.3324, 0.0563], ["N", 0.0, 0.5, 0.0707], ["N", 0.1667, 0.8333, 0.0707], ["N", 0.0, 0.0, 0.0707], ["N", 0.1667, 0.3333, 0.0707], ["N", 0.3333, 0.6667, 0.0707], ["N", 0.3333, 0.1667, 0.0707], ["N", 0.5, 0.5, 0.0707], ["N", 0.6667, 0.8333, 0.0707], ["N", 0.5, 0.0, 0.0707], ["N", 0.6667, 0.3333, 0.0707], ["N", 0.8333, 0.6667, 0.0707], ["N", 0.8333, 0.1667, 0.0707], ["Ga", 0.0, 0.5, 0.1134], ["Ga", 0.1667, 0.8333, 0.1134], ["Ga", 0.0, 0.0, 0.1134], ["Ga", 0.1667, 0.3333, 0.1134], ["Ga", 0.3333, 0.6667, 0.1134], ["Ga", 0.3333, 0.1667, 0.1134], ["Ga", 0.5, 0.5, 0.1134], ["Ga", 0.6667, 0.8333, 0.1134], ["Ga", 0.5, 0.0, 0.1134], ["Ga", 0.6667, 0.3333, 0.1134], ["Ga", 0.8333, 0.6667, 0.1134], ["Ga", 0.8333, 0.1667, 0.1134], ["N", 0.1667, 0.6667, 0.1274], ["N", 0.3333, 1.0, 0.1274], ["N", 0.1667, 0.1667, 0.1274], ["N", 0.3333, 0.5, 0.1274], ["N", 0.5, 0.8333, 0.1274], ["N", 0.5, 0.3333, 0.1274], ["N", 0.6667, 0.6667, 0.1274], ["N", 0.8333, 1.0, 0.1274], ["N", 0.6667, 0.1667, 0.1274], ["N", 0.8333, 0.5, 0.1274], ["N", 0.0, 0.8333, 0.1274], ["N", 1.0, 0.3333, 0.1274], ["Ga", 0.1667, 0.6667, 0.1702], ["Ga", 0.3333, 1.0, 0.1702], ["Ga", 0.1667, 0.1667, 0.1702], ["Ga", 0.3333, 0.5, 0.1702], ["Ga", 0.5, 0.8333, 0.1702], ["Ga", 0.5, 0.3333, 0.1702], ["Ga", 0.6667, 0.6667, 0.1702], ["Ga", 0.8333, 1.0, 0.1702], ["Ga", 0.6667, 0.1667, 0.1702], ["Ga", 0.8333, 0.5, 0.1702], ["Ga", 0.0, 0.8333, 0.1702], ["Ga", 1.0, 0.3333, 0.1702], ["N", 0.0, 0.5, 0.1841], ["N", 0.1667, 0.8333, 0.1841], ["N", 0.0, 0.0, 0.1841], ["N", 0.1667, 0.3333, 0.1841], ["N", 0.3333, 0.6667, 0.1841], ["N", 0.3333, 0.1667, 0.1841], ["N", 0.5, 0.5, 0.1841], ["N", 0.6667, 0.8333, 0.1841], ["N", 0.5, 0.0, 0.1841], ["N", 0.6667, 0.3333, 0.1841], ["N", 0.8333, 0.6667, 0.1841], ["N", 0.8333, 0.1667, 0.1841], ["Ga", 0.0, 0.5, 0.2269], ["Ga", 0.1667, 0.8333, 0.2269], ["Ga", 0.0, 0.0, 0.2269], ["Ga", 0.1667, 0.3333, 0.2269], ["Ga", 0.3333, 0.6667, 0.2269], ["Ga", 0.3333, 0.1667, 0.2269], ["Ga", 0.5, 0.5, 0.2269], ["Ga", 0.6667, 0.8333, 0.2269], ["Ga", 0.5, 0.0, 0.2269], ["Ga", 0.6667, 0.3333, 0.2269], ["Ga", 0.8333, 0.6667, 0.2269], ["Ga", 0.8333, 0.1667, 0.2269], ["N", 0.1667, 0.6667, 0.2409], ["N", 0.3333, 1.0, 0.2409], ["N", 0.1667, 0.1667, 0.2409], ["N", 0.3333, 0.5, 0.2409], ["N", 0.5, 0.8333, 0.2409], ["N", 0.5, 0.3333, 0.2409], ["N", 0.6667, 0.6667, 0.2409], ["N", 0.8333, 1.0, 0.2409], ["N", 0.6667, 0.1667, 0.2409], ["N", 0.8333, 0.5, 0.2409], ["N", 0.0, 0.8333, 0.2409], ["N", 1.0, 0.3333, 0.2409], ["H", 0.3333, 1.0, 0.2631], ["H", 0.1667, 0.1667, 0.2631], ["H", 0.3333, 0.5, 0.2631], ["H", 0.5, 0.8333, 0.2631], ["H", 0.6667, 0.6667, 0.2631], ["H", 0.6667, 0.1667, 0.2631], ["H", 0.8333, 0.5, 0.2631], ["H", 0.0, 0.8333, 0.2631], ["H", 1.0, 0.3333, 0.2631], ["Sc", 0.1294, 0.4241, 0.8676], ["O", 0.6521, 0.0291, 0.7096], ["O", 0.609, 0.7011, 0.8647], ["O", 0.8889, 0.9185, 0.9082], ["O", 0.6934, 0.2505, 0.7584], ["Sc", 0.4442, 0.9807, 0.809], ["O", 0.2534, 0.9235, 0.7975], ["Sc", 0.5754, 0.5081, 0.8745], ["O", 0.925, 0.9707, 0.8453], ["O", 0.6683, 0.4997, 0.698], ["Sc", 0.8669, 0.9315, 0.737], ["Ga", 0.9894, 0.6903, 0.7357], ["O", 0.5383, 0.9815, 0.7682], ["O", 0.0467, 0.2331, 0.8966], ["Sc", 0.7874, 0.7616, 0.8409], ["O", 0.6546, 0.8401, 0.9595], ["Ga", 0.3446, 0.8415, 0.666], ["O", 0.334, 0.6771, 0.653], ["O", 0.4633, 0.1769, 0.8046], ["O", 0.8319, 0.3476, 0.7015], ["O", 0.973, 0.4731, 0.8613], ["O", 0.1694, 0.5029, 0.9118], ["O", 0.346, 0.3346, 0.7058], ["O", 0.6834, 0.4648, 0.9083], ["O", 0.833, 0.8475, 0.6963], ["O", 0.375, 0.5809, 0.7672], ["O", 0.2202, 0.0709, 0.8536], ["Sc", 0.4696, 0.7611, 0.8517], ["Sc", 0.3212, 0.0116, 0.9376], ["Sc", 0.4995, 0.3358, 0.933], ["Sc", 0.793, 0.6322, 0.7805], ["O", 0.8384, 0.3464, 0.9139], ["O", 0.9796, 0.646, 0.9137], ["Ga", 0.8565, 0.503, 0.8864], ["Sc", 0.979, 0.6023, 0.8295], ["O", 0.9088, 0.7876, 0.7509], ["Ga", 0.5454, 0.718, 0.7818], ["O", 0.8443, 0.6715, 0.961], ["O", 0.3754, 0.8553, 0.706], ["Sc", 0.5, 0.3306, 0.6773], ["O", 0.5561, 0.2067, 0.7037], ["Ga", 0.2569, 0.9092, 0.7247], ["O", 0.3224, 0.2889, 0.7801], ["Sc", 0.0495, 0.0608, 0.8832], ["O", 0.7959, 0.597, 0.8598], ["Ga", 0.8099, 0.977, 0.9381], ["O", 0.1493, 0.9685, 0.7045], ["O", 0.1167, 0.7887, 0.8508], ["Sc", 0.667, 0.6696, 0.6773], ["Sc", 0.1719, 0.5553, 0.7594], ["O", 0.6603, 0.3245, 0.9603], ["Sc", 0.2707, 0.926, 0.8748], ["O", 0.3683, 0.0706, 0.7449], ["Sc", 0.3252, 0.4811, 0.936], ["Sc", 0.8296, 0.5003, 0.9437], ["O", 0.495, 0.0032, 0.9599], ["Sc", 0.4003, 0.4208, 0.7482], ["O", 0.3305, 0.182, 0.6546], ["O", 0.3252, 0.8378, 0.9121], ["O", 0.4785, 0.478, 0.9602], ["O", 0.1623, 0.3424, 0.959], ["Ga", 0.5784, 0.3696, 0.8034], ["Sc", 0.2885, 0.2473, 0.8274], ["O", 0.1799, 0.3323, 0.6572], ["O", 0.0109, 0.0119, 0.6531], ["Sc", 0.3193, 0.5152, 0.6802], ["Ga", 0.2985, 0.1019, 0.7788], ["O", 0.1916, 0.4879, 0.7139], ["Ga", 0.1111, 0.914, 0.8225], ["O", 0.4857, 0.1562, 0.9132], ["O", 0.4245, 0.9227, 0.8507], ["O", 0.5911, 0.4523, 0.764], ["O", 0.667, 0.6818, 0.8024], ["O", 0.5563, 0.8495, 0.8101], ["Sc", 0.6634, 0.1702, 0.9289], ["O", 0.9632, 0.9755, 0.9606], ["O", 0.3449, 0.1754, 0.96], ["Sc", 0.9845, 0.8354, 0.9337], ["O", 0.8709, 0.5265, 0.7536], ["Sc", 0.8691, 0.3581, 0.7838], ["O", 0.8072, 0.1387, 0.6557], ["O", 0.3384, 0.6657, 0.9572], ["O", 0.936, 0.7547, 0.8113], ["O", 0.4998, 0.5024, 0.654], ["Sc", 0.0031, 0.321, 0.9311], ["Ga", 0.5388, 0.8356, 0.7165], ["Sc", 0.1609, 0.6635, 0.9323], ["O", 0.503, 0.6701, 0.6998], ["O", 0.835, 0.6674, 0.6514], ["O", 0.9987, 0.4909, 0.6511], ["O", 0.0085, 0.3574, 0.7543], ["Ga", 0.8479, 0.0013, 0.6721], ["O", 0.1607, 0.9732, 0.9085], ["Ga", 0.7047, 0.0149, 0.7849], ["O", 0.5033, 0.0049, 0.653], ["Sc", 0.0142, 0.8333, 0.6741], ["O", 0.1683, 0.741, 0.7458], ["O", 0.6427, 0.822, 0.7482], ["Sc", 0.1778, 0.1696, 0.6821], ["Sc", 0.7046, 0.3927, 0.7303], ["O", 0.9799, 0.668, 0.697], ["O", 0.8651, 0.0114, 0.7763], ["O", 0.4135, 0.4184, 0.9041], ["Sc", 0.498, 0.8531, 0.9367], ["O", 0.6646, 0.3176, 0.6526], ["O", 0.8392, 0.1573, 0.9569], ["Sc", 0.8539, 0.4976, 0.6717], ["O", 0.1295, 0.2772, 0.8369], ["O", 0.9772, 0.1248, 0.7048], ["Ga", 0.5579, 0.1008, 0.7373], ["O", 0.7726, 0.4586, 0.8071], ["Sc", 0.9953, 0.3218, 0.7117], ["Ga", 0.6604, 0.1554, 0.6764], ["O", 0.1587, 0.8312, 0.9593], ["O", 0.8151, 0.1742, 0.8074], ["O", 0.3021, 0.589, 0.8544], ["O", 0.1853, 0.8412, 0.6521], ["O", 0.057, 0.5366, 0.7971], ["O", 0.6655, 0.996, 0.915], ["O", 0.6947, 0.8439, 0.6523], ["Sc", 0.9726, 0.1161, 0.8139], ["O", 0.1296, 0.0684, 0.8], ["O", 0.0055, 0.4991, 0.96], ["O", 0.4926, 0.3979, 0.8364]]}, "definitions": "The barrier for holes is the channel's valence edge less the insulator's, and that for electrons is the insulator's conduction edge less the channel's. By our own rule, the glass's valence edge passes over one filled level for every 20 anions, which in oxides usually puts it 0.2 to 0.7 eV under the highest, and with nitrogen can put it further. Its conduction edge passes over up to as many empty levels that are spread over fewer than ten atoms.", "run_times": ["r²SCAN and HSE06 on the channel's crystal (4 atoms): 11 s on 16 vCPUs (Intel Xeon).", "melt, quench and vibrations of the glass with PET-MAD, 6 runs (110 atoms): 2,546 to 2,725 s each on 4 vCPUs (Intel Xeon).", "r²SCAN relaxation of the glass in the DFT code, 6 runs (110 atoms): 106 to 721 s each on 16 vCPUs (AMD EPYC, Intel Xeon).", "levels of the glass in the DFT code, once with HSE06 and twice with dielectric-dependent PBE0, 6 runs (110 atoms): 258 to 551 s each on 16 vCPUs (AMD EPYC, Intel Xeon).", "melt and quench of the insulator on the channel with PET-MAD, 10 runs (292 atoms): 1,356 to 5,800 s each on 16 vCPUs (AMD EPYC).", "r²SCAN relaxation of the stack in the DFT code, 10 runs (382 atoms): 330 to 889 s each on 16 vCPUs (AMD EPYC, Intel Xeon)."]}